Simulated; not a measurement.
{"conductor": "Mo2N (fcc metal with ordered N in half of its octahedral holes)", "space_group": "I4_1/amd (141)", "shape": "a free-standing wire along [001]", "atoms_in_the_bare_cut's_repeat": "Mo8N4", "nominal_diameter_nm_at_r²SCAN's_lattice": 0.48, "series": ["The wires of Mo2N (fcc metal with ordered N in half of its octahedral holes) along [001]"], "about": "The ballistic conductance counts the channels that are open along the current, with the atoms at rest. It's the most that this perfect periodic structure could pass, with ideal contacts, and isn't a resistivity: a real line conducts far less once it's longer than a mean free path, and roughness can scatter its surface's states most.", "method": "Plane-wave PAW DFT in VASP, in r²SCAN, PBEsol and RPBE, at 450 eV, with the datasets N and Mo_pv, about 11 Å of vacuum and no dipole correction. The structure is r²SCAN's, and in PBEsol and RPBE it's scaled evenly to that method's own bulk volume, without being relaxed again. The self-consistent run, which gives the work function, has a Gaussian smearing of 0.06 eV, and k-points that span 60 Å or more. In its fixed potential we took the bands and their slopes at 32 k-points in r²SCAN, on a mesh that is 4 times as fine near the Fermi level. Our own script then continued each level linearly across its cell of that mesh, found the chemical potential at 300 K, and averaged the number of open channels over the electrons' energies. The bulk's values are calculated likewise, along the same direction. The nominal diameter and cross-section are those of a cylinder that holds the conductor's atoms at the bulk's mean volume for an atom. The excess energy is at 0 K, over as much of the bulk crystal as its atoms make. 1 fΩ m² is 10⁻¹⁵ Ω m², and one quantum is 77.5 µS.", "structure_found_by": "Of the round cuts of about this diameter through the crystal, we took the one that breaks the fewest bonds for its girth and keeps near the formula, by a count of bonds and not by DFT. It keeps r²SCAN's bulk lattice along its axis, in the shortest repeat. PBEsol relaxed all its atoms, both as cut and from a shaken start with no symmetry. The shaken one ended 0.012 eV lower, and r²SCAN then relaxed that. Longer repeats and other packings weren't searched, so it needn't be the lowest form, and a real wire might reconstruct or break up. r²SCAN's relaxation has 0.1 eV of smearing, and k-points that span 80 Å or more. With those it also tried a start with parallel moments and one with mixed signs. The cell is 0.048 eV lower with moments, so it was relaxed again with them, and the other methods start from those. Each method's final run also started from larger moments, whose state is taken, with no further relaxation, if it's over 3 meV lower. r²SCAN was also searched again with its final run's settings, from parallel and mixed moments, and the lowest settled state is taken if it's over 3 meV lower, in that method alone and with no further relaxation. Another magnetic order may be lower still.", "tests": "Our sums gave free electrons' exact conductance within 1% in one, two and three dimensions, but they can miscount at a node or a small gap, usually upwards, unless the mesh there is very fine. Several metals' bulk conductances are within about 1% of those that a second code, our DFT code, gave by another method, and CoSi's and CuAl2's within 3%. A finer mesh moved most tested bulks' by at most about 1%. In six wires, of Cu, Ru, Mo, NiAl, CoSi and NbAs, a cutoff of 600 eV, 5 Å more vacuum or denser k-points in the self-consistent run moved r²SCAN's conductance by at most 1.3%, its excess energy by 0.2% and its work function by 0.09 eV (2%). Two other settings matter more. ", "lab_check": "The conductance hasn't been checked against measurements. The work functions missed our check, on 24 clean faces of ten elements, in films of 1.5 nm or more, against Derry, Kern and Worth's recommended values (as arXiv:1902.07811 quotes them). On average r²SCAN's were 0.28 eV (5.9%) off, PBEsol's 0.20 eV (4.2%) and RPBE's 0.41 eV (8.7%), mostly too low, where our mark was 5%. Their changes between faces were 38 to 43% off, against a mark of 35%, though about 89% had the right sign.", "doubts": ["Some of these results are doubtful; see the notes after them."], "results": {"r²SCAN": {"ballistic_conductance_along": {"[001]": {"in_quanta_of_2e2_over_h": 2.08, "per_area_of_the_cross_section_per_fOhm_m2": 0.89, "the_bulk's_per_fOhm_m2": 0.853, "over_the_bulk's": 1.04, "quanta_with_the_chemical_potential_shifted_by_eV": {"-0.2": 2.65, "-0.1": 2.77, "+0.1": 2.21, "+0.2": 3.47}, "percent_in_the_up_spin": 52, "conductivity_over_the_bulk's_if_all_states_had_one_lifetime": 1.38}}, "density_of_states_at_the_chemical_potential_per_eV_and_atom_of_the_conductor": 0.387, "the_bulk's_density_of_states": 0.662, "work_function_eV": 3.47, "excess_energy_eV_per_atom": 1.572, "excess_energy_per_nominal_surface_J_m2": 2.53, "moments_in_the_atoms'_spheres_muB": {"least": -0.01, "most": 0.13, "sum": 0.96}}, "PBEsol": {"lengths_scaled_by": 0.9936, "ballistic_conductance_along": {"[001]": {"in_quanta_of_2e2_over_h": 2.82, "per_area_of_the_cross_section_per_fOhm_m2": 1.22, "the_bulk's_per_fOhm_m2": 0.892, "over_the_bulk's": 1.37, "quanta_with_the_chemical_potential_shifted_by_eV": {"-0.2": 2.29, "-0.1": 2.98, "+0.1": 3.05, "+0.2": 3.89}, "percent_in_the_up_spin": 59, "conductivity_over_the_bulk's_if_all_states_had_one_lifetime": 1.55}}, "density_of_states_at_the_chemical_potential_per_eV_and_atom_of_the_conductor": 0.785, "the_bulk's_density_of_states": 0.718, "work_function_eV": 3.58, "excess_energy_eV_per_atom": 1.679, "excess_energy_per_nominal_surface_J_m2": 2.74, "moments_in_the_atoms'_spheres_muB": {"least": 0.01, "most": 0.11, "sum": 0.92}}, "RPBE": {"lengths_scaled_by": 1.0072, "ballistic_conductance_along": {"[001]": {"in_quanta_of_2e2_over_h": 2.74, "per_area_of_the_cross_section_per_fOhm_m2": 1.16, "the_bulk's_per_fOhm_m2": 0.864, "over_the_bulk's": 1.34, "quanta_with_the_chemical_potential_shifted_by_eV": {"-0.2": 2.27, "-0.1": 2.92, "+0.1": 2.89, "+0.2": 3.85}, "percent_in_the_up_spin": 61, "conductivity_over_the_bulk's_if_all_states_had_one_lifetime": 1.57}}, "density_of_states_at_the_chemical_potential_per_eV_and_atom_of_the_conductor": 0.738, "the_bulk's_density_of_states": 0.756, "work_function_eV": 3.38, "excess_energy_eV_per_atom": 1.31, "excess_energy_per_nominal_surface_J_m2": 2.08, "moments_in_the_atoms'_spheres_muB": {"least": 0.0, "most": 0.11, "sum": 0.88}}, "PBEsol+SOC": {"no_result": "It's magnetic in PBEsol, and we added spin–orbit coupling only where there are no moments."}}, "agreement_on_the_conductance_per_area": {"[001]": {"range_across_methods_as_percent_of_their_mean": 30, "it_is": "above the bulk's in every method"}}, "inside_the_wire": {"about": "In r²SCAN. The shares of the conductance along [001] weigh each state by its projections on the atoms' spheres, which favour d orbitals.", "a_bond_joins_atoms_of_the_ideal_cut_within_A": 2.51, "percent_of_the_bulk's_bonds_lost": 33, "mean_change_in_a_bond's_length_percent": -0.9, "widest_distance_across_between_nuclei_A": 3.3, "percent_of_atoms_that_lost_a_bond": 100, "percent_of_the_conductance_on_those": 100}, "structure_in_r²SCAN": {"repeat_A": [[7.925, 0.0, 0.0]], "currents'_directions": {"[001]": [1.0, 0.0, 0.0]}, "atoms_A": [["Mo", 2.107, 4.35, 5.09], ["Mo", 5.821, 4.45, 5.189], ["N", 0.002, 4.673, 4.867], ["Mo", 4.086, 2.549, 5.189], ["Mo", -0.124, 2.648, 5.091], ["N", 1.979, 2.325, 4.867], ["Mo", 0.126, 4.449, 6.891], ["Mo", 3.841, 4.351, 6.99], ["N", 5.948, 4.674, 7.215], ["Mo", 6.066, 2.649, 6.991], ["Mo", 1.861, 2.549, 6.891], ["N", 3.963, 2.325, 7.215]], "their_moments_muB": [0.12, 0.12, -0.01, 0.12, 0.12, -0.01, 0.12, 0.11, -0.01, 0.12, 0.12, -0.01]}, "notes_on_the_results": {"doubts": ["It has moments in r²SCAN, unlike the bulk in these runs. r²SCAN tends to overestimate a metal's moments, so they may be too large or spurious."]}, "run_times": ["r²SCAN relaxation of a bulk crystal, in VASP, 2 runs (6 atoms): 100 to 253 s each on 16 vCPUs (AMD EPYC).", "r²SCAN bands of a bulk crystal, in VASP (6 atoms): 854 s on 32 vCPUs (AMD EPYC).", "PBEsol relaxation of a bulk crystal, in VASP, 2 runs (6 atoms): 68 to 248 s each on 16 vCPUs (AMD EPYC).", "PBEsol bands of a bulk crystal, in VASP (6 atoms): 453 s on 32 vCPUs (AMD EPYC).", "RPBE relaxation of a bulk crystal, in VASP, 2 runs (6 atoms): 70 to 256 s each on 16 vCPUs (AMD EPYC).", "RPBE bands of a bulk crystal, in VASP (6 atoms): 467 s on 32 vCPUs (AMD EPYC).", "PBEsol bands with spin–orbit coupling of a bulk crystal, in VASP (6 atoms): 1,297 s on 32 vCPUs (AMD EPYC).", "PBEsol relaxation of a wire, in VASP, 2 runs (12 atoms): 142 to 197 s each on 32 vCPUs (AMD EPYC).", "r²SCAN relaxation of a wire, in VASP, 2 runs (12 atoms): 312 to 566 s each on 32 vCPUs (AMD EPYC).", "r²SCAN single point of a wire, in VASP, 5 runs (12 atoms): 167 to 477 s each on 32 vCPUs (AMD EPYC, Intel Xeon).", "r²SCAN bands of a wire, in VASP (12 atoms): 800 s on 32 vCPUs (Intel Xeon).", "r²SCAN single point of a bulk crystal, in VASP (6 atoms): 157 s on 16 vCPUs (AMD EPYC).", "PBEsol bands of a wire, in VASP (12 atoms): 323 s on 32 vCPUs (AMD EPYC).", "PBEsol single point of a wire, in VASP (12 atoms): 60 s on 32 vCPUs (AMD EPYC).", "PBEsol single point of a bulk crystal, in VASP (6 atoms): 123 s on 16 vCPUs (Intel Xeon).", "RPBE bands of a wire, in VASP (12 atoms): 413 s on 32 vCPUs (Intel Xeon).", "RPBE single point of a wire, in VASP (12 atoms): 84 s on 32 vCPUs (AMD EPYC).", "RPBE single point of a bulk crystal, in VASP (6 atoms): 104 s on 16 vCPUs (Intel Xeon)."]}